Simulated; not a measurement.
{"formula": "Ba2Se3S", "space_group": "P1", "property": "piezoelectric response", "method": {"name": "r²SCAN+rVV10, from the Berry phases and stresses of strained cells, the Born charges and the vibrations at Γ, at 0 K, with the response to a field in r²SCAN", "program": "dft", "known_error": "In our tests of r²SCAN on three crystals like wurtzite, d₃₃ was 2 to 20% from the measured one, and a soft crystal's coefficients, or those whose electrons' and atoms' parts largely cancel, can be much further off."}, "notes": ["The coefficients are the independent ones of one domain, in Voigt's notation, with x along a and y in the plane of a and b. e is for a held strain, and d for a free crystal. Both change sign in the inverted crystal.", "The remaining notes are on the crystal's structure and ground state.", "The gap in r²SCAN+rVV10 is typically 20 to 30% too narrow, by our tests."], "structure": {"cell": {"a": 4.877, "b": 5.402, "c": 8.501, "alpha": 85.95, "beta": 73.9, "gamma": 63.67}, "sites": [["Ba", "1a", 0, 0, 0], ["Ba", "1a", 0.2397, 0.4988, 0.4918], ["Se", "1a", 0.6194, 0.0321, 0.7171], ["Se", "1a", 0.6194, 0.4638, 0.7746], ["Se", "1a", 0.839, 0.5493, 0.2227], ["S", "1a", 0.3908, 0.9561, 0.2679]], "relaxed_in": "r²SCAN+rVV10", "starting_structure": "a calculated one from the Open Quantum Materials Database"}, "values": {"largest_longitudinal_e_C_per_m2": 0.13, "largest_longitudinal_d_pC_per_N": 3.2, "largest_shear_d_pC_per_N": 5.5, "size_of_hydrostatic_d_pC_per_N": 1.0, "largest_longitudinal_g_mV_m_per_N": 36.1, "largest_thickness_coupling_k2_percent": 0.3, "largest_shear_thickness_coupling_k2_percent": 0.7, "largest_clamped_film_e31f_C_per_m2": 0.12, "largest_harvesting_figure_GPa": 0.17, "e_C_per_m2": {"e11": -0.01, "e12": -0.03, "e13": -0.01, "e14": 0.03, "e15": -0.1, "e16": 0.04, "e21": 0.01, "e22": 0.07, "e23": 0.01, "e24": 0.02, "e25": 0.03, "e26": -0.03, "e31": -0.03, "e32": 0.08, "e33": 0.01, "e34": 0.02, "e35": -0.01, "e36": 0.01}, "d_pC_per_N": {"d11": 0.1, "d12": -0.5, "d13": 0.2, "d14": 3.2, "d15": -4.0, "d16": 2.1, "d21": 0.2, "d22": 1.4, "d23": -0.6, "d24": 3.6, "d25": 1.0, "d26": -3.0, "d31": -1.7, "d32": 1.7, "d33": 0.3, "d34": 1.8, "d35": -0.3, "d36": 0.5}}, "ground_state": {"method": "r²SCAN+rVV10", "program": "dft", "energy_above_hull_meV_per_atom": 24, "magnetic_order": "none"}, "notes_on_the_results": {"notes": ["Elastic constants, with the atoms free and no field: C₁₁ = 46.8, C₁₂ = 24.2, C₁₃ = 30.2, C₂₂ = 69.4, C₂₃ = 25.8, C₃₃ = 54.2, C₄₄ = 7.9, C₅₅ = 21.5 and C₆₆ = 11.4 GPa, among others.", "The longitudinal e is largest in size along (x, y, z) = (0.77, −0.40, 0.50), at −0.13 C/m². Of that, −0.01 comes from the electrons with the atoms held, and −0.12 from the atoms' shifts, to which the vibration at 122 cm⁻¹ (57% Se and 43% Ba, by kinetic energy) gives −0.14.", "A plate's most nearly longitudinal thickness vibration has a coupling k² of up to 0.3%, with the plate's normal along (x, y, z) = (0.82, −0.42, 0.40). Along it, the static permittivity with the cell held is 9.8, and the stiffness against stretching is 58 GPa. A shear thickness vibration's k² is up to 0.7%, with the normal along (x, y, z) = (−0.93, 0.35, 0.13). Its motion is along (x, y, z) = (0.03, −0.34, 0.94), with an e of 0.11 C/m² in size and a stiffness at zero field of 21.6 GPa. The static permittivity along that normal is 10.0.", "In a film that its substrate holds in the plane, the transverse coefficient e₃₁,f, which is the charge on its faces for a stretch in the plane, is up to 0.12 C/m² in size, with the film's normal along (x, y, z) = (−0.80, 0.00, 0.60). With that normal, e₃₁,f is +0.12 C/m² for a stretch along (x, y, z) = (−0.37, 0.78, −0.50), against +0.07 for one across that. Of the +0.12, 0.00 comes from the electrons with the atoms held, and +0.12 from the atoms' shifts. The harvesting figure e₃₁,f²/ε is up to 0.17 GPa, with the normal along (x, y, z) = (−0.79, 0.00, 0.61), where the film's relative permittivity is 9.6.", "In size, the largest longitudinal d is 3.2 pC/N, along (x, y, z) = (−0.05, 0.86, 0.52). The largest voltage coefficient g of a plate with electrodes on its faces, which is d over the free crystal's permittivity, both along its normal, is 36.1 mV m/N, along (x, y, z) = (0.76, −0.42, 0.49). The largest shear coefficient of any cut is 5.5 pC/N in size, with the field along (x, y, z) = (0.85, 0.52, 0.08), and the shear in the plane normal to the field. The hydrostatic coefficient, which is the polarisation that an equal pressure on all sides gives, is 1.0 pC/N in size."]}, "run_times": {"this_property": ["r²SCAN+rVV10 finite-difference Γ-point phonons with their ground state (6 atoms, 140 k-points): 1.7 min on 16 vCPUs (AMD EPYC).", "r²SCAN DFPT permittivity and Born charges with their ground state (6 atoms, 140 k-points, 432-point k-mesh for the density and further k-points of its own for the field's response): 2.1 min on 16 vCPUs (AMD EPYC).", "r²SCAN+rVV10 single point with Berry-phase polarisation, 13 runs (6 atoms, 168 k-points): 35 to 91 s each on 4 vCPUs (Intel Xeon), summing to 13 min.", "Together these used 1.9 vCPU-hours."]}}